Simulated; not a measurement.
{"formula": "Sc6CoRu", "space_group": "I4/mmm", "property": "optical response and colour of a metal", "method": {"name": "r²SCAN", "program": "dft", "known_error": "In our tests on 21 metals, its reflectance near 633 nm missed the measured one by 4 percentage points in the median, but by 19 to 28 in copper, TiN and AuAl₂, and in an earlier test by 38 in VN."}, "notes": ["The spectrum is that of independent particles, without local fields or spin–orbit coupling. The free electrons' damping isn't calculated, but taken as 0.1 eV. The transitions between bands are smeared by 0.1 eV, and their lifetimes, which would smooth peaks and dips, are left out.", "A reflectance is a flat surface's at normal incidence, and the colour is that of its mirror reflection in daylight. They and ε are means over polarisations. The film is free-standing and has that mean ε, and the sunlight is AM1.5G. The sphere is far smaller than the wavelength, and a value for a range is a mean over photon energy. The dip is the lowest clear local minimum from 390 to 750 nm, and its place is only rough.", "These are the figures of the magnetic order that is given, and can change much with that order. The plasma energy and colour can be far off if the moments are false.", "The lowest plasmon is taken as the first energy at which ε₁ rises through zero with an ε₂ under 2, or under 5 if that zero is sharp. The strongest peak of energy loss can lie far higher. Over 8 eV ε₁ often grazes zero, so the plasmon can be many eV wide, and another zero could have counted. Its energy hasn't been tested against measurement.", "The remaining notes are on the crystal's structure and ground state.", "r²SCAN puts the magnetic metals Cr, Fe and Co too low in energy beside many of their compounds, so one that has been made can seem unstable, most of all where that element is among its competing phases.", "r²SCAN can give a metal moments that are too large, or that the real one lacks, and can choose the wrong order."], "values": {"unscreened_plasma_energy_of_free_electrons_eV": 2.56, "least_unscreened_plasma_energy_over_polarisations_eV": 2.18, "polarisation_of_plasmon_and_onset": "across c", "lowest_plasmon_eV": 13.22, "interband_onset_eV": null, "reflectance_percent": {"450 nm": 45, "550 nm": 46, "633 nm": 45, "650 nm": 45}, "permittivity_at_633_nm": {"ε1": 5.2, "ε2": 16}, "dip_in_reflectance": {"wavelength_nm": 410, "reflectance_percent": 43}, "interband_ε2": {"0.5 eV": 47, "0.75 eV": 32, "1 eV": 30, "1.25 eV": 22, "1.5 eV": 16, "2 eV": 16, "3 eV": 12, "5 eV": 6.8}, "colour_CIELAB": {"L*": 73, "a*": 0, "b*": 1, "C*": 1}, "sunlight_absorbed_by_an_opaque_piece_percent": 49, "daylight_through_a_10_nm_film_percent": 29, "width_of_hyperbolic_range_eV": 0.0, "absorption_of_a_small_sphere_in_water_um2_per_um3": {"400 to 700 nm": 16, "700 to 1350 nm": 7.1}, "mean_interband_ε2_from_800_to_2500_nm": 28}, "structure": {"cell": {"a": 4.588, "c": 15.771}, "sites": [["Sc", "4e", 0, 0, 0.2518], ["Sc", "8g", 0, 0.5, 0.0958], ["Co", "2a", 0, 0, 0], ["Ru", "2b", 0, 0, 0.5]], "relaxed_in": "r²SCAN", "starting_structure": "a calculated one from the Alexandria database"}, "ground_state": {"method": "r²SCAN", "program": "dft", "energy_above_hull_meV_per_atom": 33, "magnetic_order": "ferromagnetic"}, "notes_on_the_results": {"notes": ["The free electrons' plasma energy is 2.56 eV (2.7 across c and 2.2 along c). The plasmon is given for light polarised across c, where the crystal conducts best. That polarisation's ε₁ first rises through zero at 0.89 eV, but with an ε₂ of 26 that is too damped to count as a plasmon. The lowest zero that is sharp, or has little loss, is the plasmon at 13.22 eV.", "For light polarised across c, the ε₂ of the transitions between bands is already over 1 at 0.3 eV, the lowest energy that is looked at, so no onset is given. A clear window, in which it stays under 1 just above the plasmon, is looked for only where the plasmon lies under 5 eV.", "At 633 nm, depending on the polarisation, it reflects 47% across c and 43% along c, a contrast of 3 points by the unrounded values.", "The absorption of a small sphere of it in water has no strong, clear peak between 0.5 and 5 eV, but rises to 79 μm² per μm³ by 5 eV. The sphere's plasmon needs ε₁ near −3.5 and a small ε₂.", "From 1.05 eV to 1.77 eV, ε₁ is negative for one polarisation and positive for another, and that is the widest of several such stretches. But to count as hyperbolic it has to be larger in size than ε₂ in both, and no such range is 0.05 eV wide. Within that stretch it comes nearest at 1.61 eV, where ε is 3.7 + 15i across c and −3.4 + 14i along c."]}, "run_times": {"this_property": ["r²SCAN single point with independent-particle optics (8 atoms, 512 k-points, 141 bands, k·p interpolation between the k-points, spin-polarised): 2.6 min on 4 vCPUs (AMD EPYC)."]}}